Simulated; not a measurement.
{"formula": "Ba2AsN2", "space_group": "C2/m", "property": "refractive index and optical absorption", "method": {"name": "r²SCAN+rVV10 by independent particles, moved to HSE06's gap, without excitons, local fields, phonons or spin–orbit coupling", "program": "dft", "known_error": "We have no test on magnets, and in our tests on 54 other crystals with direct gaps over 1.2 eV, it missed the refractive index measured below the gap by 3% on average."}, "notes": ["The onsets share the error of HSE06's gap. We have no test on such magnets, and in our tests on 44 magnetic insulators of 3d metals HSE06 missed the measured gap by 0.7 eV on average.", "The remaining notes are on the crystal's structure and ground state.", "r²SCAN+rVV10 can choose the wrong magnetic order, or give one to a crystal that really has none."], "caution": "Some of these results are doubtful; see the notes after them.", "structure": {"cell": {"a": 7.978, "b": 4.958, "c": 7.324, "beta": 110.43}, "sites": [["Ba", "4i", 0.2639, 0, 0.7508], ["As", "2a", 0, 0, 0], ["N", "4h", 0, 0.3815, 0.5]], "relaxed_in": "r²SCAN+rVV10", "starting_structure": "a calculated one from the Alexandria database"}, "values": {"refractive_index_at_long_wavelengths": 3.02, "electronic_permittivity": 9.13, "refractive_index_at_589_nm": 3.03, "refractive_index_at_589_nm_by_polarisation": {"at 5° from c": 2.05, "nearly perpendicular to the bc plane": 3.41, "along b": 3.5}, "birefringence_at_long_wavelengths": 0.499, "birefringence_at_589_nm": 1.454, "abbe_number": null, "onset_of_direct_absorption_at_1_per_μm_eV": 1.28, "onset_above_band_gap_eV": 0.07, "onset_of_direct_absorption_at_10_per_μm_eV": 1.51, "direct_absorption_at_589_nm_per_μm": 41, "efficiency_of_an_ideal_solar_cell_0.5_μm_thick_by_direct_absorption_percent": 29.9}, "ground_state": {"method": "r²SCAN+rVV10", "program": "dft", "energy_above_hull_meV_per_atom": 85, "magnetic_order": "antiferromagnetic"}, "notes_on_the_results": {"notes": ["Every transition is moved up by 0.80 eV, which makes the least direct gap 1.26 eV, as in HSE06. The band gap in HSE06 is 1.21 eV, and without phonons nothing is absorbed between the two.", "The transition across r²SCAN+rVV10's least direct gap is weak: its Kane energy 2|p|²/m is 0.10 eV, as a mean over polarisations. The first transition at that point whose mean Kane energy is 1 eV or more lies 2.98 eV higher.", "Some polarisation reaches 1 per μm at 1.26 eV, and at 1.44 eV all of them do, a spread of 0.18 eV. The first polarisation lies at 45° from c and the last at 3° from a, 68° apart.", "Up to 8 eV, the mean ε₂, smoothed by 0.1 eV, has peaks of 12 at 2.0 eV, 5.0 at 3.6 eV and 5.1 at 5.8 eV.", "Light of 589 nm lies above the direct gap, so the index there is the real part of a complex one, which we haven't tested and which can change fast with the wavelength. The mean index doesn't rise from 656 nm to 486, where it is 3.66 and 2.12, so it has no Abbe number.", "Sunlight (AM1.5G) offers 39.4 mA/cm² above the band gap of 1.21 eV, of which a film 500 nm thick on a mirror, with no reflection at its front, absorbs 35.5. With only the radiative loss of a perfect absorber with that gap, a film's efficiency would be 29.9%. That is as uncertain as the absorption near the edge.", "The shift exceeds the gap that it corrects, so the strength of the absorption near the edge is uncertain. Where that absorption is strong, the index is uncertain too, even at long wavelengths. In a magnet one shift for all transitions is crude, and those within an ion's own shell, which colour many such crystals, are missing. Local fields, which are strong in a molecule or a molecular ion, would lower the index most along its bonds, and can halve the birefringence.", "The remaining notes are on the crystal's structure and ground state.", "The crystal's relaxation moved far from the starting structure.", "The crystal's relaxation began in space group C2/c with 10 atoms in the primitive cell, and ended within 0.03 Å of the higher symmetry of space group C2/m.", "In r²SCAN+rVV10, a gap as narrow as this crystal's is often half the real one, or less."]}, "run_times": {"this_property": ["HSE06 single point with band energies (10 atoms, 40 k-points, bands at 9 k-points, spin-polarised): 50 s on 16 vCPUs (AMD EPYC).", "r²SCAN+rVV10 single point with independent-particle optics (10 atoms, 160 k-points, 114 bands, k·p interpolation between the k-points, spin-polarised): 49 s on 16 vCPUs (AMD EPYC).", "r²SCAN+rVV10 single point with independent-particle optics (10 atoms, 160 k-points, 1 k-point for the optics, 34 empty bands, spin-polarised): 49 s on 16 vCPUs (AMD EPYC).", "Together these used 39 vCPU-minutes."]}}